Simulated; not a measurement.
{"formula": "Tl2USb2S6", "space_group": "P-1", "property": "electric field gradients and quadrupole couplings", "method": {"name": "r²SCAN+rVV10", "program": "dft", "known_error": "In our tests on 74 crystals, none a known magnet or with a U, 83 quadrupole couplings lay typically 10% from the measured ones, but small ones can be far off, and in four salts with nearly degenerate d orbitals Fe's Mössbauer splittings were mostly 1.6 to 3 times too large."}, "notes": ["The gradients are for atoms at rest. Vzz is the tensor's principal value of largest size. A coupling is the size of eQVzz/h, for the isotope's tabulated quadrupole moment Q (Stone, IAEA, INDC(NDS)-0833, 2021). A site's number counts its element's sites in the structure's order.", "Spin–orbit coupling is left out, which can move the gradients at and beside Tl, U and Sb. In our tests it moved some heavy elements' by next to nothing, and Bi's in Bi₂Se₃ by over half.", "We haven't compared a gradient at Tl with measurement, so the known error doesn't cover it.", "The gradients are those of the magnetic state, whose order, uneven filling of the orbitals or slight distortion can give a site a gradient or an asymmetry that the structure's symmetry forbids. Where it makes a site's atoms differ, the largest is given. An NQR line leaves out the hyperfine field of that order, which would split it.", "The remaining notes are on the crystal's structure and ground state.", "A partly filled 5f shell has several states in r²SCAN, and a calculation can end in one that is up to 0.1 eV per atom above the lowest, with another gap and another ranking of the magnetic orders. An order of the 5f electrons can distort a crystal far more here than it really does: in our tests it strained a cubic one by 3.5%.", "The ground state's moments on uranium are the spins alone, without the orbital moments that spin–orbit coupling brings. The real moments on uranium, and their order, may be quite different, or they may vanish.", "r²SCAN puts the filled 5f levels of uranium too high and the empty ones too low, so the real gap may be much wider than r²SCAN's.", "With spin–orbit coupling a gap in r²SCAN+rVV10 is usually too narrow, so it needn't be nearer the real one than the gap without.", "r²SCAN+rVV10 can choose the wrong magnetic order, or give one to a crystal that really has none."], "caution": "Some of these results are doubtful; see the notes after them.", "structure": {"cell": {"a": 7.087, "b": 7.124, "c": 7.577, "alpha": 77.16, "beta": 69.44, "gamma": 60.75}, "sites": [["Tl", "2i", 0.2169, 0.6464, 0.4976], ["U", "1a", 0, 0, 0], ["Sb", "2i", 0.3271, 0.3338, 0.0214], ["S", "2i", 0.0061, 0.3651, 0.7875], ["S", "2i", 0.2126, 0.0464, 0.2116], ["S", "2i", 0.4119, 0.7327, 0.7937]], "relaxed_in": "r²SCAN+rVV10", "starting_structure": "a calculated one from the Alexandria database"}, "values": {"sites": {"Tl": {"Vzz_1e21_V_per_m2": -4.1, "asymmetry": 0.89}, "U": {"Vzz_1e21_V_per_m2": null}, "Sb": {"Vzz_1e21_V_per_m2": -18.3, "asymmetry": 0.17, "Vzz_axis": "at 54° to its shortest bond (to S)", "isotope": "121Sb", "quadrupole_coupling_size_MHz": 240, "highest_NQR_line_MHz": 71.5}, "S1": {"Vzz_1e21_V_per_m2": 8.82, "asymmetry": 0.45, "isotope": "33S", "quadrupole_coupling_size_MHz": 14.8, "highest_NQR_line_MHz": 7.65}, "S2": {"Vzz_1e21_V_per_m2": 9.53, "asymmetry": 0.56, "isotope": "33S", "quadrupole_coupling_size_MHz": 16.0, "highest_NQR_line_MHz": 8.4}, "S3": {"Vzz_1e21_V_per_m2": 9.96, "asymmetry": 0.33, "isotope": "33S", "quadrupole_coupling_size_MHz": 16.7, "highest_NQR_line_MHz": 8.5}}}, "ground_state": {"method": "r²SCAN+rVV10", "program": "dft", "energy_above_hull_meV_per_atom": 44, "magnetic_order": "antiferromagnetic", "kind_of_order_is_decided_in_this_method": false}, "notes_on_the_results": {"notes": ["In 10²¹ V/m², Vzz comes out as +8.82 (asymmetry 0.46) at U. That isn't given as a value, since the f shell may be partly filled, and this calculation can't be relied on for which of its orbitals are filled.", "By Löwdin's projections, Sb's p orbital along the axis of Vzz holds 0.90 electrons, and the two across it 0.72 each on average. These counts move charge from anions to cations, so they compare only between sites with like neighbours, and to about 0.03 electron. In our tests an imbalance of under 0.2 electron followed the gradient poorly.", "Where the asymmetry is near 1, Vzz's sign and axis say little.", "The remaining notes are on the crystal's structure and ground state.", "The crystal's relaxation began in space group C2/m with 11 atoms in the primitive cell, and didn't keep that symmetry.", "The magnetic order is undecided, since the lowest states are too close to rank with confidence.", "The gap depends on the order: in r²SCAN+rVV10 and on the same k-points, another state, with a net moment of 2.0 μB per formula unit, has a gap that is 0.11 eV narrower."]}, "run_times": {"this_property": ["r²SCAN+rVV10 single point with electric field gradients (22 atoms, 90 k-points, spin-polarised): 29 min on 16 vCPUs (Intel Xeon).", "r²SCAN+rVV10 single point (22 atoms, 90 k-points, spin-polarised): 15 min on 16 vCPUs (Intel Xeon).", "Together these used 12 vCPU-hours."]}}